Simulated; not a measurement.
{"formula": "Mg2Rh3O8", "space_group": "C2/m", "property": "phonon spectrum", "method": {"name": "harmonic phonons by finite displacements in r²SCAN", "program": "The DFT code for the forces and phonopy 4.13 for the interpolation, with our own scripts for the force constants and sums", "known_error": "In our tests on crystals that r²SCAN makes magnetic metals, the highest optical frequency at Γ, without any longitudinal shift, was typically 4% from the measured one and at worst 19% (12 crystals), but it gave a stable ferromagnet (hcp Co) a large imaginary mode in two programs."}, "notes": ["The force constants are from frozen waves at 6 distinct wavevectors, on a superlattice that is at least 10 Å across.", "The electrons are smeared by 0.15 eV, which weakens any anomaly that comes from the Fermi surface.", "The sums over the modes are given whether or not the crystal survives to each temperature, and leave out anharmonicity, thermal expansion, the electrons' part and the spins' part.", "The k-points can move a metal's low modes far: in our tests a denser mesh raised one by half in one metal, and made a large imaginary one real in another.", "The spectrum is that of this magnetic state, and weak moments that the real metal lacks could hide an instability.", "An instability that the Fermi surface causes between the calculated wavevectors could be missed, as could a weak one to a uniform strain.", "The Debye temperature is that of a Debye spectrum with the same mean frequency, and can lie far from the usual one, which rests on the sound waves.", "The dispersion's lines are in the reciprocal axes of the conventional cell, and run from Γ up to the wave that doubles the primitive cell. A point with * is interpolated, which is least sure for the lowest branches, and can make a real mode imaginary.", "Wavevectors q are in the reciprocal axes of the conventional cell.", "The remaining notes are on the crystal's structure and ground state.", "Without a U, r²SCAN can turn an insulating oxide or halide with moments into a metal.", "r²SCAN can give a metal moments that are too large, or that the real one lacks, and can choose the wrong order."], "caution": "Some of these results are doubtful; see the notes after them.", "structure": {"cell": {"a": 9.676, "b": 5.94, "c": 5.183, "beta": 100.89}, "sites": [["Mg", "4i", 0.2902, 0, 0.9195], ["Rh", "2a", 0, 0, 0], ["Rh", "4h", 0, 0.2563, 0.5], ["O", "4i", 0.1016, 0, 0.3723], ["O", "4i", 0.3943, 0, 0.6202], ["O", "8j", 0.121, 0.2298, 0.8602]], "relaxed_in": "r²SCAN", "starting_structure": "a calculated one from the Alexandria database"}, "values": {"has_imaginary_modes": false, "highest_frequency_cm-1": 666, "optical_frequencies_at_gamma_cm-1": [175, 180, 187, 216, 217, 218, 253, 258, 284, 296, 302, 305, 335, 348, 351, 378, 390, 424, 439, 466, 468, 478, 482, 493, 496, 497, 519, 519, 544, 550, 558, 567, 571, 581, 633, 653], "frequencies_at_zone_boundary_cm-1": {"q = (1, 0, 0)": [50, 68, 137, 170, 177, 179, 196, 205, 217, 225, 244, 267, 280, 316, 344, 345, 353, 356, 358, 370, 418, 442, 456, 470, 474, 485, 489, 497, 503, 503, 535, 536, 553, 557, 558, 592, 614, 640, 666], "q = (1, 0, 1/2)": [79, 98, 137, 140, 154, 187, 195, 203, 222, 224, 231, 282, 299, 300, 315, 347, 356, 361, 362, 394, 415, 443, 448, 457, 470, 484, 503, 508, 510, 524, 525, 528, 552, 558, 560, 596, 622, 646, 649], "q = (1/2, 1/2, 0)": [88, 100, 117, 125, 145, 185, 214, 221, 227, 246, 257, 257, 276, 304, 317, 322, 346, 355, 358, 386, 414, 447, 457, 474, 477, 491, 495, 496, 504, 513, 515, 522, 545, 569, 573, 585, 598, 636, 649], "q = (0, 0, 1/2)": [102, 105, 111, 119, 178, 180, 195, 210, 222, 229, 267, 291, 299, 303, 305, 342, 344, 373, 381, 382, 417, 425, 444, 480, 488, 494, 494, 497, 501, 504, 525, 527, 545, 559, 576, 577, 592, 643, 658], "q = (1/2, 1/2, 1/2)": [115, 122, 128, 141, 141, 167, 198, 207, 223, 242, 244, 258, 264, 281, 319, 325, 340, 356, 372, 393, 408, 431, 466, 467, 475, 483, 490, 504, 515, 518, 531, 536, 546, 548, 562, 587, 600, 638, 643]}, "dispersion_cm-1": {"(ζ, 0, 0)": {"ζ = 0": [0, 0, 0, 175, 180, 187, 216, 217, 218, 253, 258, 284, 296, 302, 305, 335, 348, 351, 378, 390, 424, 439, 466, 468, 478, 482, 493, 496, 497, 519, 519, 544, 550, 558, 567, 571, 581, 633, 653], "ζ = 1/2*": [36, 42, 94, 171, 179, 182, 212, 215, 223, 229, 249, 265, 285, 322, 329, 339, 348, 349, 372, 378, 424, 441, 468, 470, 471, 481, 492, 495, 501, 507, 530, 540, 554, 556, 559, 585, 599, 637, 659], "ζ = 1": [50, 68, 137, 170, 177, 179, 196, 205, 217, 225, 244, 267, 280, 316, 344, 345, 353, 356, 358, 370, 418, 442, 456, 470, 474, 485, 489, 497, 503, 503, 535, 536, 553, 557, 558, 592, 614, 640, 666]}, "(0, ζ, 0)": {"ζ = 0": [0, 0, 0, 175, 180, 187, 216, 217, 218, 253, 258, 284, 296, 302, 305, 335, 348, 351, 378, 390, 424, 439, 466, 468, 478, 482, 493, 496, 497, 519, 519, 544, 550, 558, 567, 571, 581, 633, 653], "ζ = 1/2*": [84, 89, 122, 136, 138, 194, 206, 215, 226, 242, 263, 267, 292, 301, 302, 321, 348, 353, 359, 390, 410, 447, 456, 475, 480, 491, 493, 494, 499, 510, 517, 524, 549, 569, 572, 588, 595, 640, 646], "ζ = 1": [50, 68, 137, 170, 177, 179, 196, 205, 217, 225, 244, 267, 280, 316, 344, 345, 353, 356, 358, 370, 418, 442, 456, 470, 474, 485, 489, 497, 503, 503, 535, 536, 553, 557, 558, 592, 614, 640, 666]}, "(0, 0, ζ)": {"ζ = 0": [0, 0, 0, 175, 180, 187, 216, 217, 218, 253, 258, 284, 296, 302, 305, 335, 348, 351, 378, 390, 424, 439, 466, 468, 478, 482, 493, 496, 497, 519, 519, 544, 550, 558, 567, 571, 581, 633, 653], "ζ = 1/4*": [49, 54, 105, 156, 163, 179, 204, 211, 229, 251, 273, 274, 297, 302, 307, 344, 346, 354, 379, 390, 415, 443, 444, 477, 485, 486, 494, 497, 498, 506, 531, 543, 544, 562, 562, 575, 584, 639, 656], "ζ = 1/2": [102, 105, 111, 119, 178, 180, 195, 210, 222, 229, 267, 291, 299, 303, 305, 342, 344, 373, 381, 382, 417, 425, 444, 480, 488, 494, 494, 497, 501, 504, 525, 527, 545, 559, 576, 577, 592, 643, 658]}}, "density_of_states": {"bin_width_cm-1": 40, "percent_of_modes": [0, 2, 4, 5, 6, 8, 7, 5, 9, 5, 4, 9, 14, 9, 7, 3, 4]}, "mean_frequency_cm-1": 380, "mean_frequency_by_element_cm-1": {"Mg": 294, "Rh": 250, "O": 450}, "debye_temperature_of_the_mean_frequency_K": 729, "widest_gap_cm-1": 11, "branch_groups": [{"branches": 37, "range_cm-1": [0, 622], "kinetic_energy_percent": {"O": 60, "Rh": 24, "Mg": 16}}, {"branches": 2, "range_cm-1": [633, 666], "kinetic_energy_percent": {"O": 91}}], "zero_point_energy_meV_per_atom": 70.7, "vibrational_free_energy_meV_per_atom": {"50 K": 71, "100 K": 70, "200 K": 63, "298 K": 49, "600 K": -28, "1000 K": -185}, "vibrational_entropy_J_per_K_mol_atoms": {"50 K": 0.8, "100 K": 3.2, "200 K": 10.0, "298 K": 16.6, "600 K": 31.4, "1000 K": 43.5}, "isochoric_heat_capacity_J_per_K_mol_atoms": {"50 K": 1.8, "100 K": 6.0, "200 K": 14.1, "298 K": 18.6, "600 K": 23.0, "1000 K": 24.2}, "isochoric_specific_heat_at_298_K_J_per_g_K": 0.498, "mean_on_site_force_constant_N_per_m": {"Mg": 135, "Rh": 519, "O": 209}, "rms_displacement_along_one_axis_at_298_K_Å": {"Mg": 0.082, "Rh": 0.064, "O": 0.08}, "rms_displacement_along_one_axis_at_0_K_Å": {"Mg": 0.052, "Rh": 0.031, "O": 0.054}, "rms_displacement_by_axis_at_298_K_Å": {"Mg": {"a": 0.08, "b": 0.076, "c": 0.088}, "Rh": {"a": 0.071, "b": 0.059, "c": 0.062}, "O": {"a": 0.086, "b": 0.075, "c": 0.08}}}, "ground_state": {"method": "r²SCAN", "program": "dft", "energy_above_hull_meV_per_atom": 106, "magnetic_order": "antiferromagnetic", "kind_of_order_is_decided_in_this_method": false}, "notes_on_the_results": {"notes": ["The zone's boundary is listed only where a wave doubles the cell. The softest mode there has 67% of its kinetic energy on Rh and 25% on O, and moves the atoms mostly along c. O moves furthest.", "It's calculated as a metal, without LO–TO splitting, so if the real crystal has a gap, the top of each band of modes may be too low.", "The forces are those of its calculated antiferromagnetic order at 0 K.", "The remaining notes are on the crystal's structure and ground state.", "Another structure of this formula, one built by analogy in space group P6_3mc, lies 36 meV per atom below the crystal.", "The magnetic order is undecided, since the lowest states are too close to rank with confidence.", "The ground state leaves out spin–orbit coupling, which is strong on Rh, and can change or remove the moments, and with them the order and any gap."]}, "run_times": {"this_property": ["r²SCAN single point, 106 runs (spin-polarised): from 30 s (26 atoms, 192 k-points) to 2.2 min (52 atoms, 96 k-points) on 16 vCPUs, summing to 2.0 h.", "phonopy, phonon spectrum and thermal properties from given force constants (13 atoms): 2 s on 4 vCPUs (Intel Xeon).", "phonopy, phonon density of states from given force constants (13 atoms): 2 s on 4 vCPUs (Intel Xeon).", "phonopy, phonon dispersion from given force constants (13 atoms): 1 s on 4 vCPUs (Intel Xeon).", "Together these used 32 vCPU-hours."]}}